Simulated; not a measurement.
{"formula": "Sc7Mg2Co2", "space_group": "Imm2", "property": "orbital make-up of the electronic states", "method": {"name": "r²SCAN, with Löwdin's projections of the states", "program": "our DFT code", "known_error": "In our tests on 61 crystals, our DFT code and VASP agreed within 0.05 eV on a centre and 1 point on a share nine times in ten, but another choice of orbitals often changes a share by 10 to 60% of itself, and typically moves a centre by 0.1 eV, or by 0.3 for an early metal's d and 0.7 for a metal's p."}, "notes": ["Our DFT code projects the states on free atoms' orbitals, made orthogonal by Löwdin's method, and our own script averages over energy, so counts and shares are approximate.", "A shell's centre is the mean energy of the middle 80% of its filled states, over all its element's atoms, and its marks are the means around their 10% and 90% points. Its count includes its share of the bonds, so a formally empty shell has one too.", "Energies are from the Fermi level, and states are counted down to −12 eV, or −17 for Sc 3d. A shell may have gaps between its marks, so its centre is a mean and needn't be a level. Weight in a distant band can pull a mark far out, and the centre too.", "Densities of states are of both spins, and are converged to about 5%, except beside narrow peaks and in dips. Those at the Fermi level are averaged over about 0.1 eV, so beside a steep edge they take in its tail.", "The rest of the states lies in shells that aren't named, such as most elements' outer s, or in no orbital, as between the atoms. Most metals' empty p shells aren't projected on, so their neighbours' counts and shares take in part of that weight.", "The d shell of Sc is wide enough to take in part of the neighbours' states, so its weight in the filled states and at the Fermi level can be too high.", "The remaining notes are on the crystal's structure and ground state.", "r²SCAN puts the magnetic metals Cr, Fe and Co too low in energy beside many of their compounds, so one that has been made can seem unstable, most of all where that element is among its competing phases.", "r²SCAN can give a metal moments that are too large, or that the real one lacks, and can choose the wrong order."], "structure": {"cell": {"a": 3.198, "b": 15.284, "c": 9.868}, "sites": [["Sc", "2a", 0, 0, 0], ["Sc", "4d", 0, 0.1792, 0.4698], ["Sc", "4d", 0, 0.3372, 0.6697], ["Sc", "4d", 0, 0.3503, 0.2812], ["Mg", "2a", 0, 0, 0.6287], ["Mg", "2b", 0, 0.5, 0.8493], ["Co", "4d", 0, 0.1856, 0.9734]], "relaxed_in": "r²SCAN", "starting_structure": "a calculated one from the Alexandria database"}, "values": {"filled_shells": {"Sc 3d": {"electrons_per_atom": 1.9, "centre_eV": -1.25, "lower_mark_eV": -2.7, "upper_mark_eV": -0.2}, "Co 3d": {"electrons_per_atom": 7.9, "centre_eV": -1.96, "lower_mark_eV": -2.7, "upper_mark_eV": -1.1}}, "states_at_the_fermi_level_per_eV_per_atom": 0.8, "mean_states_per_eV_per_atom_in_ranges_from_the_fermi_level": {"−1.5 to 0 eV": 0.92, "−0.3 to 0 eV": 0.99, "0 to 0.3 eV": 0.78, "0 to 1.5 eV": 1.11}, "shares_at_the_fermi_level_percent": {"Sc 3d": 72, "Co 3d": 5, "the rest": 23}, "states_at_the_fermi_level_per_eV_per_atom_of_its_element": {"Sc 3d": 0.9, "Co 3d": 0.22}}, "ground_state": {"method": "r²SCAN", "program": "our DFT code", "energy_above_hull_meV_per_atom": 121, "magnetic_order": "ferrimagnetic"}, "notes_on_the_results": {"notes": ["Within 1.5 eV of the Fermi level the density of states, per eV and atom and averaged over about 0.1 eV, is highest (1.44) at the lower end of that range. Within 1.5 eV of the Fermi level it is lowest (0.64) at −0.85 eV."]}, "run_times": {"this_property": ["Our DFT code, r²SCAN single point with density of states (11 atoms, 12×12×12 k-mesh, 22×22×22 k-mesh for the density of states, spin-polarised): 10 min on 16 vCPUs (AMD EPYC)."]}}